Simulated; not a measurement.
{"formula": "Sc2Rh5Sn", "space_group": "Pbam", "property": "relaxed structure and formation energy", "method": {"name": "r²SCAN", "program": "dft", "known_error": "On alloys and other crystals with few anions or none in our tests, it missed measured formation enthalpies by 0.05 eV per atom and volumes by 1.5% on average. Its competing phases and elements may have used any of our builds. Put on one zero, their energies agreed within 0.13 meV per atom in nine of ten, but about one magnetic run in fifty ended in another state."}, "notes": ["A learned potential took the relaxation's first steps, and DFT finished it. No distortion of lower symmetry was looked for, except any that an order of spins or orbitals brings, so the crystal may be unstable against one.", "The values with spin–orbit coupling rest on a further run, with no atom moved. All the others leave it out.", "The hull is built from a list of measured and predicted phases of these elements, in the same method. Most of those were relaxed by a learned potential and then loosely by DFT, which in a few left the potential's cell as it was.", "In our tests the cohesive energies of 22 transition metals missed by 0.4 eV per atom on average, and a compound carries its elements' errors in proportion.", "The states at the Fermi level are averaged over about 0.1 eV.", "A label such as Rh1 counts that element's sites, in the structure's order.", "The formation energy is relative to hcp Sc (ferromagnetic in r²SCAN, unlike the real metal; the moments lower that metal by about 40 meV per Sc atom), fcc Rh and grey Sn.", "Our list of phases has no other structure of this formula, so none was compared.", "r²SCAN puts grey tin, the reference for Sn, about 0.1 eV per atom too far below white tin, the metal (against the real difference in Mehl et al., arXiv:2010.07168). So a metal's formation energy can be about 0.1 eV too high for each Sn atom, as our fit to measured intermetallics also finds, with a wide scatter. That changes its energy above the hull only where elemental Sn is a competing phase."], "values": {"formation_energy_eV_per_atom": -0.815, "energy_above_hull_meV_per_atom": 0, "cohesive_energy_eV_per_atom": 5.63, "band_gap_eV": 0.0, "states_at_fermi_level_per_eV_per_atom": 0.7, "unenhanced_sommerfeld_coefficient_mJ_per_K2_per_mol_of_atoms": 1.66, "density_g_per_cm3": 9.63, "volume_Å3_per_atom": 15.58, "magnetic_order": "none", "formation_energy_with_spin_orbit_eV_per_atom": -0.812, "band_gap_with_spin_orbit_eV": 0.0, "states_at_fermi_level_with_spin_orbit_per_eV_per_atom": 0.7, "dimensions_of_bonding": 3, "is_polar": false, "nearest_neighbours_Å": {"Rh–Sn": 2.67, "Sc–Rh": 2.67, "Rh–Rh": 2.73}, "neighbours": {"Sc": "10 Rh at 2.67 to 2.86 Å and 2 Sn at 3.10 Å [cuboctahedron]", "Rh1": "6 Rh (2 at 2.73 and 4 at 2.93 Å), 2 Sn at 2.75 Å and 4 Sc at 2.77 Å [cuboctahedron]", "Rh2": "2 Sn at 2.67 Å, 4 Sc at 2.67 to 2.86 Å and 6 Rh (2 at 2.85 and 4 at 2.93 Å)", "Rh3": "7 Rh at 2.73 to 2.93 Å, 4 Sc (2 at 2.74 and 2 at 2.79 Å) and 1 Sn at 2.78 Å [cuboctahedron]", "Sn": "8 Rh (4 at 2.67, 2 at 2.75 and 2 at 2.78 Å) and 4 Sc at 3.10 Å [cuboctahedron]"}, "shortest_distances_of_other_pairs_Å": {"Sc–Sc": 3.66}, "lowest_mixture_of_other_formulas": [{"formula": "ScRh3", "space_group": "Pm-3m", "share_of_atoms": 0.5, "formation_energy_eV_per_atom": -0.646, "structure_is_from": "the Materials Project"}, {"formula": "ScRh2Sn", "space_group": "I4/mmm", "share_of_atoms": 0.5, "formation_energy_eV_per_atom": -0.942, "structure_is_from": "OQMD"}], "energy_above_that_mixture_meV_per_atom": -21}, "structure": {"cell": {"a": 5.506, "b": 10.938, "c": 4.139}, "sites": [["Sc", "4g", 0.1858, 0.1401, 0], ["Rh", "2b", 0, 0, 0.5], ["Rh", "4g", 0.2018, 0.3845, 0], ["Rh", "4h", 0.059, 0.7522, 0.5], ["Sn", "2d", 0, 0.5, 0.5]], "relaxed_in": "r²SCAN", "before_relaxation": {"source": "a calculated one from the Alexandria database", "space_group": "Pbam", "cell": {"a": 5.554, "b": 11.027, "c": 4.17}, "sites": [["Sc", "4g", 0.1851, 0.1397, 0], ["Rh", "2b", 0, 0, 0.5], ["Rh", "4g", 0.201, 0.3842, 0], ["Rh", "4h", 0.0596, 0.7515, 0.5], ["Sn", "2d", 0, 0.5, 0.5]]}}, "notes_on_the_results": {"notes": ["The relaxed crystal is itself among the listed phases, one from Alexandria.", "No lower state came from starting with parallel or opposed spins. The first, coarse run had moments, which died in the relaxation."]}, "run_times": {"relaxation_and_ground_state": ["The learned potential PET-MAD, first guess at the structure, which DFT may not use (16 atoms): 13 s on 4 vCPUs (AMD EPYC).", "r²SCAN single point, 2 runs (16 atoms): 15 s (40 k-points, spin-polarised) and 18 s (140 k-points, light settings) on 4 vCPUs (AMD EPYC).", "r²SCAN single point, 10 runs (16 atoms): from 10 s to 20 s (both of those: 140 k-points, spin-polarised, light settings) on 16 vCPUs (AMD EPYC), summing to 2.4 min.", "r²SCAN relaxation, 2 runs (16 atoms, 168 k-points, spin-polarised, 6 steps): 39 to 41 s each on 16 vCPUs (AMD EPYC).", "r²SCAN single point with band energies (16 atoms, 180 k-points, bands at 158 k-points): 20 s on 16 vCPUs (AMD EPYC).", "r²SCAN single point with density of states (16 atoms, 108 k-points, 864-point k-mesh for the density of states): 17 s on 16 vCPUs (AMD EPYC).", "r²SCAN+SOC single point with density of states (16 atoms, 108 k-points, 864-point k-mesh for the density of states): 72 s on 16 vCPUs (AMD EPYC).", "Together these used 92 vCPU-minutes."]}}